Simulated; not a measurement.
{"series": "dissociative adsorption, as the face changes (reaction: Zn(C₂H₅)₂(g) → ZnC₂H₅* + C₂H₅*; crystal: InAs; cover of the other sites: none)", "what_changes": "the face", "about": "These values are gathered from the members' own records, and the series may have further members that aren't given here. A pair of members is compared in the methods that have both. The methods disagree on it if two put it in opposite orders, each by more than any stated margin, and it's otherwise too close to tell if one is within that margin. Signs are counted likewise. A percentage is null where the mean size is within the margin. Agreement between methods doesn't show that they're right.", "quantities": [{"quantity": "the barrier from the lowest earlier minimum on the surface to the saddle, in eV", "methods_and_checks": ["Plane-wave PAW DFT on slabs in the DFT code, with no zero-point terms. A learned potential proposed the structures, r²SCAN+rVV10 converged them, and any other method is a single point on those. This sort of step missed our check against measurements. Against 3 measured activation energies of hydrides' and HCl's sticking on Si(001) and Ge(001), with zero-point terms added and the lowest of our mechanisms for each, r²SCAN+rVV10 was off by 0.33 eV on average (98% of their mean size), and too low in each. On the same structures the error was 0.26 eV (77%) in HSE06-D3(BJ), 0.21 eV (62%) in rev-vdW-DF2, 0.19 eV (57%) in RPBE. An apparent activation energy of sticking is only a rough measure of the saddle's energy from the gas. RPBE has no dispersion term, so can put a state that dispersion binds, as it does a large adsorbed molecule, far too high. The methods' agreement is therefore also counted without it."], "members": [{"member": "(001)-β2(2×4), at the two atoms of one dimer (bare As and bare As)", "note": "Its value was withheld."}, {"member": "(110), at two bonded surface atoms (bare In and bare As)", "r²SCAN+rVV10": 0.36, "HSE06-D3(BJ)": 0.35, "rev-vdW-DF2": 0.4, "RPBE": 0.27, "ωB97M-V": 0.39}, {"member": "(111)B-2×2, at two atoms of one trimer (bare As and bare As)", "r²SCAN+rVV10": 0.76, "HSE06-D3(BJ)": 0.8, "rev-vdW-DF2": 0.79, "RPBE": 0.92}], "agreement": {"margin": 0.03, "all methods but RPBE": {"on_each_member's_sign": {"agree": 2, "disagree": 0}, "on_each_pair's_order": {"agree": 1, "disagree": 0}}, "all methods": {"on_each_member's_sign": {"agree": 2, "disagree": 0}, "on_each_pair's_order": {"agree": 1, "disagree": 0}}, "HSE06-D3(BJ) against r²SCAN+rVV10": {"on_each_member's_sign": {"agree": 2, "disagree": 0}, "on_each_pair's_order": {"agree": 1, "disagree": 0}, "mean_difference": 0.015, "mean_absolute_difference_as_percent_of_the_mean_size": 4.5, "mean_absolute_difference_in_changes_between_members_as_percent_of_their_mean_size": 12.5}, "rev-vdW-DF2 against r²SCAN+rVV10": {"on_each_member's_sign": {"agree": 2, "disagree": 0}, "on_each_pair's_order": {"agree": 1, "disagree": 0}, "mean_difference": 0.035, "mean_absolute_difference_as_percent_of_the_mean_size": 6.3, "mean_absolute_difference_in_changes_between_members_as_percent_of_their_mean_size": 2.5}, "RPBE against r²SCAN+rVV10": {"on_each_member's_sign": {"agree": 2, "disagree": 0}, "on_each_pair's_order": {"agree": 1, "disagree": 0}, "mean_difference": 0.035, "mean_absolute_difference_as_percent_of_the_mean_size": 22.3, "mean_absolute_difference_in_changes_between_members_as_percent_of_their_mean_size": 62.5}}}, {"quantity": "the largest rise on the whole way from the reactants to the products, any desorption included, in eV", "methods_and_checks": ["Plane-wave PAW DFT on slabs in the DFT code, with no zero-point terms. A learned potential proposed the structures, r²SCAN+rVV10 converged them, and any other method is a single point on those. This sort of step missed our check against measurements. Against 3 measured activation energies of hydrides' and HCl's sticking on Si(001) and Ge(001), with zero-point terms added and the lowest of our mechanisms for each, r²SCAN+rVV10 was off by 0.33 eV on average (98% of their mean size), and too low in each. On the same structures the error was 0.26 eV (77%) in HSE06-D3(BJ), 0.21 eV (62%) in rev-vdW-DF2, 0.19 eV (57%) in RPBE. An apparent activation energy of sticking is only a rough measure of the saddle's energy from the gas. RPBE has no dispersion term, so can put a state that dispersion binds, as it does a large adsorbed molecule, far too high. The methods' agreement is therefore also counted without it."], "members": [{"member": "(001)-β2(2×4), at the two atoms of one dimer (bare As and bare As)", "note": "Its value was withheld."}, {"member": "(110), at two bonded surface atoms (bare In and bare As)", "r²SCAN+rVV10": 0.36, "HSE06-D3(BJ)": 0.35, "rev-vdW-DF2": 0.4, "RPBE": 0.69, "ωB97M-V": 0.39}, {"member": "(111)B-2×2, at two atoms of one trimer (bare As and bare As)", "r²SCAN+rVV10": 0.76, "HSE06-D3(BJ)": 0.8, "rev-vdW-DF2": 0.79, "RPBE": 1.43}], "agreement": {"margin": 0.03, "all methods but RPBE": {"on_each_member's_sign": {"agree": 2, "disagree": 0}, "on_each_pair's_order": {"agree": 1, "disagree": 0}}, "all methods": {"on_each_member's_sign": {"agree": 2, "disagree": 0}, "on_each_pair's_order": {"agree": 1, "disagree": 0}}, "HSE06-D3(BJ) against r²SCAN+rVV10": {"on_each_member's_sign": {"agree": 2, "disagree": 0}, "on_each_pair's_order": {"agree": 1, "disagree": 0}, "mean_difference": 0.015, "mean_absolute_difference_as_percent_of_the_mean_size": 4.5, "mean_absolute_difference_in_changes_between_members_as_percent_of_their_mean_size": 12.5}, "rev-vdW-DF2 against r²SCAN+rVV10": {"on_each_member's_sign": {"agree": 2, "disagree": 0}, "on_each_pair's_order": {"agree": 1, "disagree": 0}, "mean_difference": 0.035, "mean_absolute_difference_as_percent_of_the_mean_size": 6.3, "mean_absolute_difference_in_changes_between_members_as_percent_of_their_mean_size": 2.5}, "RPBE against r²SCAN+rVV10": {"on_each_member's_sign": {"agree": 2, "disagree": 0}, "on_each_pair's_order": {"agree": 1, "disagree": 0}, "mean_difference": 0.5, "mean_absolute_difference_as_percent_of_the_mean_size": 89.3, "mean_absolute_difference_in_changes_between_members_as_percent_of_their_mean_size": 85.0}}}, {"quantity": "the saddle's energy from the gas, in eV", "methods_and_checks": ["Plane-wave PAW DFT on slabs in the DFT code, with no zero-point terms. A learned potential proposed the structures, r²SCAN+rVV10 converged them, and any other method is a single point on those. This sort of step missed our check against measurements. Against 3 measured activation energies of hydrides' and HCl's sticking on Si(001) and Ge(001), with zero-point terms added and the lowest of our mechanisms for each, r²SCAN+rVV10 was off by 0.33 eV on average (98% of their mean size), and too low in each. On the same structures the error was 0.26 eV (77%) in HSE06-D3(BJ), 0.21 eV (62%) in rev-vdW-DF2, 0.19 eV (57%) in RPBE. An apparent activation energy of sticking is only a rough measure of the saddle's energy from the gas. RPBE has no dispersion term, so can put a state that dispersion binds, as it does a large adsorbed molecule, far too high. The methods' agreement is therefore also counted without it."], "members": [{"member": "(001)-β2(2×4), at the two atoms of one dimer (bare As and bare As)", "note": "Its value was withheld."}, {"member": "(110), at two bonded surface atoms (bare In and bare As)", "r²SCAN+rVV10": -0.65, "HSE06-D3(BJ)": -0.77, "rev-vdW-DF2": -0.28, "RPBE": 0.69, "ωB97M-V": -0.63}, {"member": "(111)B-2×2, at two atoms of one trimer (bare As and bare As)", "r²SCAN+rVV10": 0.1, "HSE06-D3(BJ)": -0.02, "rev-vdW-DF2": 0.29, "RPBE": 1.43}], "agreement": {"margin": 0.03, "all methods but RPBE": {"on_each_member's_sign": {"agree": 1, "disagree": 0, "too_close_to_tell": 1}, "on_each_pair's_order": {"agree": 1, "disagree": 0}}, "all methods": {"on_each_member's_sign": {"agree": 0, "disagree": 1, "too_close_to_tell": 1}, "on_each_pair's_order": {"agree": 1, "disagree": 0}}, "HSE06-D3(BJ) against r²SCAN+rVV10": {"on_each_member's_sign": {"agree": 1, "disagree": 0, "too_close_to_tell": 1}, "on_each_pair's_order": {"agree": 1, "disagree": 0}, "mean_difference": -0.12, "mean_absolute_difference_as_percent_of_the_mean_size": 32.0, "mean_absolute_difference_in_changes_between_members_as_percent_of_their_mean_size": 0.0}, "rev-vdW-DF2 against r²SCAN+rVV10": {"on_each_member's_sign": {"agree": 2, "disagree": 0}, "on_each_pair's_order": {"agree": 1, "disagree": 0}, "mean_difference": 0.28, "mean_absolute_difference_as_percent_of_the_mean_size": 74.7, "mean_absolute_difference_in_changes_between_members_as_percent_of_their_mean_size": 24.0}, "RPBE against r²SCAN+rVV10": {"on_each_member's_sign": {"agree": 1, "disagree": 1}, "on_each_pair's_order": {"agree": 1, "disagree": 0}, "mean_difference": 1.33, "mean_absolute_difference_as_percent_of_the_mean_size": 356.0, "mean_absolute_difference_in_changes_between_members_as_percent_of_their_mean_size": 1.3}}}, {"quantity": "the adsorption energy, in eV", "methods_and_checks": ["Plane-wave PAW DFT on slabs in the DFT code, with no zero-point terms. A learned potential proposed the structures, r²SCAN+rVV10 converged them, and any other method is a single point on those. This sort of step missed our check against measurements. Against 3 measured activation energies of hydrides' and HCl's sticking on Si(001) and Ge(001), with zero-point terms added and the lowest of our mechanisms for each, r²SCAN+rVV10 was off by 0.33 eV on average (98% of their mean size), and too low in each. On the same structures the error was 0.26 eV (77%) in HSE06-D3(BJ), 0.21 eV (62%) in rev-vdW-DF2, 0.19 eV (57%) in RPBE. An apparent activation energy of sticking is only a rough measure of the saddle's energy from the gas. RPBE has no dispersion term, so can put a state that dispersion binds, as it does a large adsorbed molecule, far too high. The methods' agreement is therefore also counted without it."], "members": [{"member": "(001)-β2(2×4), at the two atoms of one dimer (bare As and bare As)", "note": "Its own record lists a doubt.", "r²SCAN+rVV10": -1.0, "HSE06-D3(BJ)": -1.14, "rev-vdW-DF2": -0.64, "RPBE": 0.51}, {"member": "(110), at two bonded surface atoms (bare In and bare As)", "r²SCAN+rVV10": -1.01, "HSE06-D3(BJ)": -1.13, "rev-vdW-DF2": -0.68, "RPBE": 0.42, "ωB97M-V": -1.02}, {"member": "(111)B-2×2, at two atoms of one trimer (bare As and bare As)", "r²SCAN+rVV10": -0.66, "HSE06-D3(BJ)": -0.83, "rev-vdW-DF2": -0.5, "RPBE": 0.5}], "agreement": {"margin": 0.03, "all methods but RPBE": {"on_each_member's_sign": {"agree": 3, "disagree": 0}, "on_each_pair's_order": {"agree": 2, "disagree": 0, "too_close_to_tell": 1}}, "all methods": {"on_each_member's_sign": {"agree": 0, "disagree": 3}, "on_each_pair's_order": {"agree": 1, "disagree": 0, "too_close_to_tell": 2}}, "HSE06-D3(BJ) against r²SCAN+rVV10": {"on_each_member's_sign": {"agree": 3, "disagree": 0}, "on_each_pair's_order": {"agree": 2, "disagree": 0, "too_close_to_tell": 1}, "mean_difference": -0.143, "mean_absolute_difference_as_percent_of_the_mean_size": 16.1, "mean_absolute_difference_in_changes_between_members_as_percent_of_their_mean_size": 14.3}, "rev-vdW-DF2 against r²SCAN+rVV10": {"on_each_member's_sign": {"agree": 3, "disagree": 0}, "on_each_pair's_order": {"agree": 2, "disagree": 0, "too_close_to_tell": 1}, "mean_difference": 0.283, "mean_absolute_difference_as_percent_of_the_mean_size": 31.8, "mean_absolute_difference_in_changes_between_members_as_percent_of_their_mean_size": 57.1}, "RPBE against r²SCAN+rVV10": {"on_each_member's_sign": {"agree": 0, "disagree": 3}, "on_each_pair's_order": {"agree": 1, "disagree": 0, "too_close_to_tell": 2}, "mean_difference": 1.37, "mean_absolute_difference_as_percent_of_the_mean_size": 153.6, "mean_absolute_difference_in_changes_between_members_as_percent_of_their_mean_size": 100.0}}}, {"quantity": "the reaction energy, in eV", "methods_and_checks": ["Plane-wave PAW DFT on slabs in the DFT code, with no zero-point terms. A learned potential proposed the structures, r²SCAN+rVV10 converged them, and any other method is a single point on those. This sort of step missed our check against measurements. Against 3 measured activation energies of hydrides' and HCl's sticking on Si(001) and Ge(001), with zero-point terms added and the lowest of our mechanisms for each, r²SCAN+rVV10 was off by 0.33 eV on average (98% of their mean size), and too low in each. On the same structures the error was 0.26 eV (77%) in HSE06-D3(BJ), 0.21 eV (62%) in rev-vdW-DF2, 0.19 eV (57%) in RPBE. An apparent activation energy of sticking is only a rough measure of the saddle's energy from the gas. RPBE has no dispersion term, so can put a state that dispersion binds, as it does a large adsorbed molecule, far too high. The methods' agreement is therefore also counted without it."], "members": [{"member": "(001)-β2(2×4), at the two atoms of one dimer (bare As and bare As)", "note": "Its own record lists a doubt.", "r²SCAN+rVV10": -1.53, "HSE06-D3(BJ)": -1.71, "rev-vdW-DF2": -1.16, "RPBE": -0.23}, {"member": "(110), at two bonded surface atoms (bare In and bare As)", "r²SCAN+rVV10": -1.33, "HSE06-D3(BJ)": -1.53, "rev-vdW-DF2": -1.04, "RPBE": -0.13, "ωB97M-V": -1.4}, {"member": "(111)B-2×2, at two atoms of one trimer (bare As and bare As)", "r²SCAN+rVV10": -1.28, "HSE06-D3(BJ)": -1.56, "rev-vdW-DF2": -1.03, "RPBE": -0.09}], "agreement": {"margin": 0.03, "all methods but RPBE": {"on_each_member's_sign": {"agree": 3, "disagree": 0}, "on_each_pair's_order": {"agree": 2, "disagree": 0, "too_close_to_tell": 1}}, "all methods": {"on_each_member's_sign": {"agree": 3, "disagree": 0}, "on_each_pair's_order": {"agree": 2, "disagree": 0, "too_close_to_tell": 1}}, "HSE06-D3(BJ) against r²SCAN+rVV10": {"on_each_member's_sign": {"agree": 3, "disagree": 0}, "on_each_pair's_order": {"agree": 2, "disagree": 0, "too_close_to_tell": 1}, "mean_difference": -0.22, "mean_absolute_difference_as_percent_of_the_mean_size": 15.9, "mean_absolute_difference_in_changes_between_members_as_percent_of_their_mean_size": 40.0}, "rev-vdW-DF2 against r²SCAN+rVV10": {"on_each_member's_sign": {"agree": 3, "disagree": 0}, "on_each_pair's_order": {"agree": 2, "disagree": 0, "too_close_to_tell": 1}, "mean_difference": 0.303, "mean_absolute_difference_as_percent_of_the_mean_size": 22.0, "mean_absolute_difference_in_changes_between_members_as_percent_of_their_mean_size": 48.0}, "RPBE against r²SCAN+rVV10": {"on_each_member's_sign": {"agree": 3, "disagree": 0}, "on_each_pair's_order": {"agree": 3, "disagree": 0}, "mean_difference": 1.23, "mean_absolute_difference_as_percent_of_the_mean_size": 89.1, "mean_absolute_difference_in_changes_between_members_as_percent_of_their_mean_size": 44.0}}}]}